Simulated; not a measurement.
{"property": "adsorption energy", "adsorbate": "SiF4", "adsorbate_name": "silicon tetrafluoride", "adsorbate_formula": "F4Si", "surface": "bare Ta(110)", "series": ["Adsorption of the compounds SiX4 on bare Ta(110), changing the ligands", "Adsorption of SiF4 on the close-packed faces of bare metals, changing the metal"], "definition": "The energy of the slab with one adsorbate, less those of the relaxed clean slab and the free adsorbate, so that a negative one means binding. It has no zero-point, thermal or spin–orbit term.", "method": "Plane-wave PAW DFT, with a dipole correction and Gaussian smearing of 0.2 eV, extrapolated to none. r²SCAN+rVV10 relaxed the slabs at a cutoff of 570 eV with a shifted 3×3 mesh. rev-vdW-DF2 and vdW-DF2 each relaxed the lowest structure and its references again, with no search of its own (so a looser form may be lower in it) and with the slab scaled to its own lattice, at 510 eV (570 for vdW-DF2). The free adsorbate is in a box, at Γ with 0.01 eV of smearing. The DFT code's cutoffs are the middle of a smooth edge, and its single points have its search for lower electronic states. The slab's runs have no spin.", "slab": "The slab was cut from the bulk crystal, with 4 atomic layers. The lowest 2 are held at the bulk's places. Its cell has 64 Ta, and one adsorbate on one side, which is 0.81 per nm².", "search": "The learned potential PET-MAD with D3 and another learned potential proposed poses from 208 starts and 48 further moves. DFT took a few steps in 11 trials, and went on to relax 6. The search was for the whole molecule, and didn't look for its reactions, whose products may lie much lower. Starts were put in contact, so a barrier may lie between the gas and a structure here.", "known_errors": "Against 16 measured energies of NH₃ and small organic molecules on Cu, Ag, Au and Pt, r²SCAN+rVV10 failed our check. It missed them by 0.22 eV on average (31% of their mean), always binding too strongly, and changes between like cases by 0.22 eV (42%). The other methods' errors in the energies were 11% in rev-vdW-DF2, 34% in vdW-DF2 and 55% in RPBE (4 cases). None of those adsorbates had F or Si. Against the RPA on its own structures, on Cu, Ru, Mo and TiN, r²SCAN+rVV10 bound molecules more strongly by 0.42 eV on average (44%, in 38 cases), and atoms and radicals by 0.45 eV (12%, in 17). rev-vdW-DF2 did so by 21% and 13%. In 70 random cases, two searches that were at least as thorough as this one differed by over 0.05 eV in five (by up to 1.2 eV, or about 50%), and in a sixth only one of them found a minimum with the molecule whole. So a lower structure is missed in a few per cent or more. In 25 cases, 1.3 to 2 times the area moved the energy by 0.02 eV on average (1%), and 0.19 at most. On ten metallic faces two more held layers moved CO's and O's energies by 0.06 eV on average (2%), and by 0.13 at most.", "adsorption_energy_eV": {"r²SCAN+rVV10": -0.98, "rev-vdW-DF2": -0.66, "vdW-DF2": -0.36}, "agreement": "The 3 functionals agree on the sign. They span 0.62 eV, or 63% of r²SCAN+rVV10's value.", "lower_product_from_another_start": {"about": "So in r²SCAN+rVV10 the whole adsorbate is at best metastable. The barrier to this wasn't calculated and may be high, and other products may lie lower.", "binding": "It is split into F3Si (bonded to the surface's Ta) and F (bonded to the surface's Ta). Within the adsorbate 1 Si–F bond opened.", "energy_from_the_same_zero_eV": {"r²SCAN+rVV10": -2.19, "rev-vdW-DF2": -1.75, "vdW-DF2": -1.47}}, "log10_of_the_desorption_rate_per_s": {"about": "Only an estimate, which takes the binding energy for the barrier. Its prefactor of 1e16 per second is assumed, and could be off by two or three powers of ten. Each 0.1 eV of error in the energy is about another, and r²SCAN+rVV10 mostly binds too strongly, so the true rate is probably higher, and may lie outside the range. A reaction may come first.", "150 °C": {"r²SCAN+rVV10": 4, "range_over_the_functionals": [4, 12]}, "300 °C": {"r²SCAN+rVV10": 7, "range_over_the_functionals": [7, 13]}}, "in_r²SCAN+rVV10": {"geometry": {"about": "A bond here is a distance within 0.4 Å of the sum of two covalent radii, or 0.3 Å with H.", "binding": "3 of its F are each bonded to 1 Ta of the surface.", "bonds_to_the_surface": {"adsorbate F (which had bonds to 1 Si) to surface Ta": {"ang": [2.17, 2.17, 2.34], "bond_index_ICOBI": [0.28, 0.28, 0.19]}}, "height_of_its_lowest_F_over_the_outermost_Ta_ang": 2.25, "its_most_changed_bonds_free_and_adsorbed_ang": {"Si–F": [[1.559, 1.764], [1.559, 1.763], [1.559, 1.675], [1.559, 1.58]]}, "largest_move_in_the_slab_but_for_H_ang": {"Ta": 0.17}, "shortest_distance_to_its_periodic_images_ang": 9.08}, "parts_of_the_energy_eV": {"straining_the_slab": 0.27, "straining_the_adsorbate": 4.04, "joining_the_two_in_those_shapes": -5.29}, "rVV10's_term_within_the_whole_eV": -0.33, "bader_charges_e": {"net_on_the_adsorbate's_atoms": -1.27, "at_its_closest_bonds_before_and_after": {"adsorbate F (which had bonds to 1 Si)": [-0.85, -0.86], "surface Ta": [-0.13, 0.34]}}, "dipole_of_the_free_adsorbate_debye": 0.0, "work_function_clean_and_covered_eV": [4.98, 5.17], "d_band_centre_of_the_clean_site_from_the_fermi_level_eV": {"Ta": 1.24}, "vibrations": {"about": "Harmonic and unscaled. The slab is fixed. Modes against the surface are rough, and those under 100 cm⁻¹ aren't listed.", "free_per_cm": [1028, 1026, 1025, 790, 381, 380, 380, 260, 259], "adsorbed_per_cm": [920, 660, 577, 472, 429, 427, 329, 296, 242, 201, 190, 132, 112], "change_of_zero_point_energy_on_adsorption_eV": -0.03}, "other_relaxed_structures": [{"binding": "2 of its F are each bonded to 1 Ta of the surface.", "closest_bonds": ["adsorbate F (which had bonds to 1 Si) to surface Ta, 2.12 Å", "adsorbate F (which had bonds to 1 Si) to surface Ta, 2.12 Å"], "energy_from_the_same_zero_eV": -0.95}, {"binding": "No atom of it is within bonding distance of the surface, and it has no ordinary hydrogen bond.", "energy_from_the_same_zero_eV": -0.28}], "structure": {"about": "In Å, from the slab's nearest atom, with z along the outward normal.", "cell_ang": [[11.41, 0.0, 0.0], [-3.803, 10.757, 0.0], [0.0, 0.0, 24.0]], "adsorbate": ["Si 1.24 1.12 2.16", "F 0.26 -0.34 2.12", "F 2.61 0.16 2.28", "F 2.30 2.54 2.12", "F 0.74 1.48 3.61"], "nearest_atoms_of_the_slab": ["Ta 0.00 0.00 0.00", "Ta 1.89 2.67 0.00", "Ta 2.97 -0.10 -0.02", "Ta 4.83 2.68 -0.18", "Ta 0.97 -2.78 -0.18", "Ta -0.92 2.65 -0.14", "Ta 0.98 5.35 -0.17", "Ta -2.83 -0.04 -0.17", "Ta 3.81 5.37 -0.19", "Ta -1.90 -2.71 -0.19"]}}, "as_the_other_functionals_relaxed_it": {"rev-vdW-DF2": {"lattice_longer_by_percent": 0.2, "bond_from_its_F_to_Ta_ang": 2.18}, "vdW-DF2": {"lattice_longer_by_percent": 2.7, "binding": "2 of its F are each bonded to 1 Ta of the surface.", "bond_from_its_F_to_Ta_ang": 2.19}}, "orbital_levels_from_the_vacuum_eV": {"about": "An empty level within 1.2 eV of the vacuum is left out.", "r²SCAN+rVV10": {"free_adsorbate": {"highest_filled": -11.15}}}, "runs_below": "They are those on the slab with its adsorbate, and any that ran out of memory. The references' had like inputs, and are left out with their warnings. The first steps were stopped after six on purpose, which the DFT code can call a failure.", "run_times": ["relaxations with a learned potential, and not DFT (69 atoms): 25 s on one shared H100.", "search for poses with the learned potential PET-MAD-S 1.6.0 and D3 (69 atoms): 624 s on 16 vCPUs (AMD EPYC).", "run in the DFT code that needed more memory, 16 runs: 157 to 1,805 s each on 8 vCPUs (AMD EPYC, Intel Xeon).", "r²SCAN+rVV10 first steps from several poses in the DFT code, 4 runs (69 atoms): 584 to 4,162 s each on 16 vCPUs (Intel Xeon).", "r²SCAN+rVV10 relaxation, 3 runs (69 atoms): 693 to 2,982 s each on 16 vCPUs (Intel Xeon).", "r²SCAN+rVV10 forces at displaced structures, for vibrations, in the DFT code (69 atoms): 5,002 s on 16 vCPUs (Intel Xeon).", "r²SCAN+rVV10 single point (69 atoms): 1,751 s on 16 vCPUs (Intel Xeon).", "r²SCAN+rVV10 single point, 3 runs (69 atoms): 990 to 1,469 s each on 8 vCPUs (AMD EPYC, Intel Xeon).", "rev-vdW-DF2 relaxation, 2 runs (69 atoms): 385 to 745 s each on 8 vCPUs (Intel Xeon).", "rev-vdW-DF2 single point, 2 runs (69 atoms): 167 to 189 s each on 8 vCPUs (AMD EPYC, Intel Xeon).", "vdW-DF2 relaxation, 2 runs (69 atoms): 734 to 769 s each on 16 vCPUs (AMD EPYC, Intel Xeon).", "vdW-DF2 single point, 2 runs (69 atoms): 421 to 659 s each on 8 vCPUs (Intel Xeon)."]}